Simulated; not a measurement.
{"formula": "BaSr2Ga4", "space_group": "Immm", "property": "surface energy and work function", "of": {"face": "(0 1 1)", "termination": "half a plane of Ba, with Sr at 0.89 Å beneath it as cut"}, "method": {"name": "r²SCAN on a slab", "program": "dft", "known_error": "In our r²SCAN tests, work functions were 0.2 eV too low on average and up to 0.7 (37 faces of 16 crystals), and five elements' mean surface energies within 21% of measurement; compounds' are untested."}, "notes": ["The surface stress is rough: in our test on one face of a metal, it went from 0.8 to 1.9 N/m with the mesh and the thickness.", "The cut leaves half of one plane on each side, and a face that ends in a whole plane can have very different values.", "The cut breaks 13.6 Ba–Ga (3.57 to 3.60 Å), 13.6 Sr–Ga (3.35 to 3.46 Å), 4.5 Ba–Sr (4.19 Å), 4.5 Sr–Sr (4.18 Å) and 2.3 Ba–Ba (4.41 Å) bonds per nm², for the two new faces together.", "The slab is bare and stoichiometric. A learned potential (PET-OMat) chose its cut and starting positions, from which r²SCAN relaxed it. A reconstruction may have been missed, and no other thickness was tried."], "values": {"surface_energy_J_per_m2": 0.73, "work_function_eV": 1.89, "tensile_surface_stress_averaged_over_directions_N_per_m": 0.1, "outer_atoms_move_out_from_slab_middle_A": {"Ba": -0.24}}, "structure": {"cell": {"a": 4.408, "b": 4.972, "c": 19.357}, "sites": [["Ba", "2a", 0, 0, 0], ["Sr", "4j", 0.5, 0, 0.1843], ["Ga", "4i", 0, 0, 0.432], ["Ga", "4j", 0.5, 0, 0.3654]], "relaxed_in": "r²SCAN", "starting_structure": "a calculated one from the Alexandria database", "slab": {"atoms": 42, "thickness_A": 14.4, "surface_cell": {"a": 8.82, "b": 10.23, "gamma": 77.6}}}, "ground_state": {"method": "r²SCAN", "program": "dft", "energy_above_hull_meV_per_atom": 31, "magnetic_order": "none"}, "notes_on_the_results": {"notes": ["Another cut of this face gives 0.76 J/m², as the mean of its two sides."]}, "run_times": {"this_property": ["The learned potential PET-OMat, first guess at the structure, which DFT may not use (7 atoms): 11 s on 4 vCPUs (AMD EPYC).", "The learned potential PET-OMat, screening and relaxations of candidate slabs, 3 runs (at most 112 atoms): from 29 s (1 face) to 2.6 min (13 faces) on 16 vCPUs, summing to 4.1 min.", "r²SCAN relaxation in a fixed cell, 5 runs (cell with vacuum): from 35 s (14 atoms, 72 k-points, 4 steps) to 4.9 min (56 atoms, 18 k-points, 6 steps) on 16 vCPUs (Intel Xeon), summing to 12 min.", "r²SCAN single point, 10 runs: from 11 s (14 atoms, 143 k-points, cell with vacuum) to 3.7 min (56 atoms, 39 k-points, cell with vacuum) on 16 vCPUs, summing to 14 min.", "Together these used 8.2 vCPU-hours.", "These runs were for 5 cuts of its faces together."]}}